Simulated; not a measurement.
{"formula": "TmAc2ScS6", "space_group": "P2_1/c", "property": "effective masses", "method": {"name": "r²SCAN without spin–orbit coupling or phonons, as the bare bands' conductivity masses, averaged over each edge's carriers at 300 K", "program": "Our DFT code and BoltzTraP2 26.3.1", "known_error": "We have no test with 4f electrons in the core, and in our tests against HSE06 with spin–orbit coupling, r²SCAN's mean masses were 8% off for the electrons of 12 semiconductors and 13% off for the holes of nine, which were mostly too light."}, "notes": ["A carrier's mass is the harmonic mean over directions.", "The distance to the next band is the least at one k-point, among the states within 0.1 eV of the edge.", "Spin–orbit coupling on its heavy atoms can change the masses markedly.", "Real 4f levels, which are left out, can lie within the gap, and then take the place of a band edge.", "The remaining notes are on the crystal's structure and ground state.", "Tm is calculated as trivalent, with its 4f electrons held in the core, so their moment and levels are left out. Its PAW file is pslibrary's, regenerated with an added f projector that was set by agreement with VASP.", "Tm's empty 4f level may really lie below the conduction band, and narrow the gap.", "The gap in r²SCAN is usually too narrow, unless a real 4f level lies inside it.", "The ground state's values with spin–orbit coupling are our DFT code's without it, plus the changes that VASP finds in r²SCAN, since our DFT code can't add it with our PAW files that hold 4f electrons in the core."], "values": {"electron_mass_mₑ": 1.1, "electron_masses_by_direction_mₑ": {"normal to the ab plane": 0.94, "along b": 0.98, "along a": 1.7}, "electron_density_of_states_mass_mₑ": 1.2, "effective_density_of_conduction_states_at_300_K_per_cm3": 3.3e+19, "conduction_bottom_at": "Γ", "distance_to_the_next_conduction_band_eV": 0.05, "hole_mass_mₑ": 0.65, "hole_masses_by_direction_mₑ": {"at 7° from the normal to the ab plane": 0.33, "along b": 1.2, "at 7° from a": 1.3}, "hole_density_of_states_mass_mₑ": 0.75, "effective_density_of_valence_states_at_300_K_per_cm3": 1.6e+19, "valence_top_at": "Γ", "distance_to_the_next_valence_band_eV": 0.04}, "structure": {"cell": {"a": 6.805, "b": 7.369, "c": 11.996, "beta": 124.31}, "sites": [["Tm", "2a", 0, 0, 0], ["Sc", "2d", 0.5, 0, 0.5], ["Ac", "4e", 0.2778, 0.0855, 0.7504], ["S", "4e", 0.1468, 0.0286, 0.255], ["S", "4e", 0.2452, 0.6889, 0.054], ["S", "4e", 0.3731, 0.1965, 0.0553]], "relaxed_in": "r²SCAN", "starting_structure": "a calculated one from the Alexandria database"}, "ground_state": {"method": "r²SCAN", "program": "our DFT code", "energy_above_hull_meV_per_atom": 0, "magnetic_order_without_4f_moments": "none"}, "run_times": {"this_property": ["Our DFT code, r²SCAN single point with band energies, 6 runs (20 atoms, 24 k-points): from 10 s (bands at 33 k-points) to 54 s (bands at 320 k-points) on 16 vCPUs (AMD EPYC), summing to 3.6 min.", "BoltzTraP2, band interpolation and Boltzmann transport (20 atoms, 8 bands, 713 irreducible k-points): 18 s on 4 vCPUs (AMD EPYC).", "Together these used 59 vCPU-minutes."]}}